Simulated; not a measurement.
{"material": "Sr(111) on Al₂O₃(100) (β-gallia structure)", "family": "metal films on ceramics with which they would react", "design": {"metal": "Sr(111)", "substrate": "theta-Al2O3(100)"}, "interface": "Sr(111) on Al₂O₃(100) (β-gallia structure)", "metal_structure": "fcc", "model": "A clean film on a clean face, at 0 K. It is strained to a common cell with at least six of its atoms to a layer, and never to a smaller one or a multiple of that, even where the two lattices match, so it usually meets the face at many different sites. The work of adhesion is the work to part them, or twice the metal's surface energy if that is less. The contact angle follows from it by the Young–Dupré equation.", "method": "r²SCAN+rVV10 with PAW at 450 eV, in the DFT code. The learned potential PET-MAD searched for the face's reconstruction and the film's placing, and DFT relaxed the lowest that it found, with the ceramic's lower half held and the film's outer layers rigid. There is no dipole correction. Each material's crystal and surface energy, and an insulator's band edges, were calculated once beforehand, and aren't among this design's timed runs.", "check_against_measurements": {"summary": "This method failed its check. On 45 pairs that would react, changes in the work of adhesion were 1.3 J/m² from those of liquid drops, mostly read at second hand, where 0.45 was allowed and predicting none gives 0.94. Under half of the large changes had the right sign. The drops' works were divided by 0.78, for temperature. A real drop lies on the products of its reaction, while this film lies on the unreacted crystal. The angle was not scored, and the height and any barrier are unchecked.", "properties": {}}, "work_of_adhesion_J_per_m2": 0.37, "work_to_part_J_per_m2": 0.37, "work_to_part_before_sides_relax_J_per_m2": 0.5, "work_to_part_by_PET_MAD_J_per_m2": 0.32, "given_back_as_sides_relax_J_per_m2": {"film": 0.04, "ceramic": 0.1}, "contact_angle_degrees": 98, "metal_surface_energy_J_per_m2": 0.43, "ceramic_surface_energy_mean_of_both_faces_J_per_m2": 1.01, "first_layer_above_highest_ceramic_atom_angstrom": 2.89, "first_layer_to_nearest_ceramic_atom": {"Sr–O": {"least_angstrom": 2.7, "mean_angstrom": 3.14, "film_atoms": 6, "film_atoms_near_the_least": 3, "near_means_within_angstrom": 0.35}, "Sr–Al": {"least_angstrom": 3.53, "mean_angstrom": 3.63, "film_atoms": 6, "film_atoms_near_the_least": 6, "near_means_within_angstrom": 0.35}}, "in_the_top_angstrom_of_a_cell_of_the_bare_face": "2 O and 2 Al", "area_angstrom2": 97.8, "film_principal_strains": [0.0449, -0.0209], "angle_as_laid_between_film_shortest_in_plane_bond_and_face_shortest_repeat_degrees": 0.0, "k_mesh": [3, 2, 1], "electron_barrier_with_HSE06_edges_eV": 1.04, "ceramic_HSE06_gap_on_its_mesh_eV": 6.62, "barrier_range_over_the_middle_atoms_eV": 0.24, "barrier_definition": "The bulk's HSE06 conduction edge, lined up on the electrostatic potential at the slab's middle atoms, less the slab's r²SCAN+rVV10 Fermi level. The range is the span of those atoms' line-ups. That span is between single sites of a thin, relaxed slab, and isn't the mean's error. In 173 test designs the innermost atoms alone moved the mean by at most about 0.25 eV.", "bulk_HSE06_and_r2SCAN_edges_seconds_on_16_CPUs": 48, "crystals": ["Al₂O₃ is indexed in C2/m, with a = 11.780 Å, b = 2.905 Å, c = 5.611 Å, β = 104.1°, as DFT relaxed it. It started from the Crystallography Open Database's entry 1200005, which PET-MAD relaxed first."], "structure_relaxed_by_PET_MAD": {"cell_angstrom": [[-8.714, 0.0, 0.0], [-2.905, -11.223, 0.0], [0.0, 0.0, 34.325]], "elements": ["O", "O", "O", "O", "O", "O", "O", "O", "O", "O", "O", "O", "Al", "Al", "Al", "Al", "Al", "Al", "Al", "Al", "Al", "Al", "Al", "Al", "O", "O", "O", "O", "O", "O", "O", "O", "O", "O", "O", "O", "Al", "Al", "Al", "Al", "Al", "Al", "Al", "Al", "Al", "Al", "Al", "Al", "O", "O", "O", "O", "O", "O", "O", "O", "O", "O", "O", "O", "O", "O", "O", "O", "O", "O", "O", "O", "O", "O", "O", "O", "Al", "Al", "Al", "Al", "Al", "Al", "Al", "Al", "Al", "Al", "Al", "Al", "O", "O", "O", "O", "O", "O", "O", "O", "O", "O", "O", "O", "Al", "Al", "Al", "Al", "Al", "Al", "Al", "Al", "Al", "Al", "Al", "Al", "O", "O", "O", "O", "O", "O", "O", "O", "O", "O", "O", "O", "Sr", "Sr", "Sr", "Sr", "Sr", "Sr", "Sr", "Sr", "Sr", "Sr", "Sr", "Sr", "Sr", "Sr", "Sr", "Sr", "Sr", "Sr", "Sr", "Sr", "Sr", "Sr", "Sr", "Sr"], "positions_angstrom": [[-8.714, -2.925, 5.5], [-5.81, -2.925, 5.5], [-8.714, -8.537, 5.5], [-2.905, -2.925, 5.5], [-5.81, -8.537, 5.5], [-2.905, -8.537, 5.5], [-8.714, -5.373, 5.529], [-5.81, -5.373, 5.529], [-8.714, -10.984, 5.529], [-2.905, -5.373, 5.529], [-5.81, -10.984, 5.529], [-2.905, -10.984, 5.529], [-7.262, -4.144, 5.748], [-4.357, -4.144, 5.748], [-7.262, -9.756, 5.748], [-1.452, -4.144, 5.748], [-4.357, -9.756, 5.748], [-10.167, -9.756, 5.748], [-8.715, -1.35, 6.349], [-5.81, -1.35, 6.349], [-8.715, -6.962, 6.349], [-2.905, -1.35, 6.349], [-5.81, -6.962, 6.349], [-2.905, -6.962, 6.349], [-7.262, -1.371, 7.364], [-4.357, -1.371, 7.364], [-7.262, -6.982, 7.364], [-1.453, -1.371, 7.364], [-4.357, -6.982, 7.364], [-10.167, -6.982, 7.364], [-7.262, -4.115, 7.562], [-4.357, -4.115, 7.562], [-7.262, -9.726, 7.562], [-1.453, -4.115, 7.562], [-4.357, -9.726, 7.562], [-10.167, -9.726, 7.562], [-8.715, -4.153, 8.522], [-5.81, -4.153, 8.522], [-8.715, -9.764, 8.522], [-2.905, -4.153, 8.522], [-5.81, -9.764, 8.522], [-2.905, -9.764, 8.522], [-7.262, -1.273, 9.262], [-4.357, -1.273, 9.262], [-7.262, -6.885, 9.262], [-1.452, -1.273, 9.262], [-4.357, -6.885, 9.262], [-10.167, -6.885, 9.262], [-8.714, -0.096, 9.298], [-5.81, -0.096, 9.298], [-8.714, -5.707, 9.298], [-2.905, -0.096, 9.298], [-5.81, -5.707, 9.298], [-2.905, -5.707, 9.298], [-8.714, -2.629, 9.436], [-5.81, -2.629, 9.436], [-8.714, -8.24, 9.436], [-2.905, -2.629, 9.436], [-5.81, -8.24, 9.436], [-2.905, -8.24, 9.436], [-7.26, -1.444, 11.228], [-4.357, -1.443, 11.228], [-7.26, -7.067, 11.217], [-1.451, -1.448, 11.223], [-4.356, -7.067, 11.216], [-10.167, -7.067, 11.218], [-7.259, -3.943, 11.354], [-4.357, -3.941, 11.356], [-7.263, -9.568, 11.366], [-1.451, -3.946, 11.352], [-4.353, -9.567, 11.351], [-10.161, -9.569, 11.363], [-8.713, -2.779, 11.354], [-5.809, -2.774, 11.353], [-8.713, -8.398, 11.355], [-2.904, -2.778, 11.353], [-5.808, -8.399, 11.35], [-2.9, -8.399, 11.351], [-7.26, -5.52, 12.071], [-4.353, -5.52, 12.069], [-7.262, -11.132, 12.112], [-1.448, -5.52, 12.074], [-4.353, -11.134, 12.091], [-10.157, -11.133, 12.111], [-8.711, -5.555, 13.066], [-5.806, -5.558, 13.061], [-8.71, -11.19, 13.126], [-2.903, -5.561, 13.063], [-5.801, -11.164, 13.104], [-2.906, -11.165, 13.101], [-8.712, -2.684, 13.303], [-5.81, -2.672, 13.313], [-8.714, -8.301, 13.3], [-2.906, -2.679, 13.3], [-5.8, -8.318, 13.299], [-2.904, -8.315, 13.306], [-7.263, -2.724, 14.287], [-4.354, -2.722, 14.283], [-7.258, -8.329, 14.273], [-1.452, -2.715, 14.281], [-4.354, -8.322, 14.283], [-10.162, -8.329, 14.288], [-8.706, -5.537, 14.866], [-5.804, -5.536, 14.855], [-8.712, -11.154, 14.943], [-2.903, -5.533, 14.857], [-5.802, -11.133, 14.902], [-2.901, -11.139, 14.898], [-7.258, -4.303, 15.146], [-4.355, -4.305, 15.127], [-7.264, -9.915, 15.142], [-1.452, -4.304, 15.132], [-4.35, -9.872, 15.248], [-10.158, -9.918, 15.144], [-7.291, -1.184, 15.256], [-4.325, -1.183, 15.266], [-7.252, -6.753, 15.147], [-1.45, -1.137, 15.178], [-4.357, -6.756, 15.162], [-10.165, -6.751, 15.168], [-10.446, -5.525, 18.605], [-12.951, -9.265, 18.144], [-15.31, -12.985, 18.089], [-14.822, -5.53, 18.654], [-8.592, -9.323, 18.45], [-10.907, -13.009, 18.122], [-8.312, -4.296, 21.889], [-10.785, -8.081, 21.832], [-13.155, -11.806, 21.691], [-12.653, -4.285, 21.884], [-15.108, -8.093, 21.844], [-8.805, -11.85, 21.755], [-6.227, -3.134, 25.323], [-8.647, -6.875, 25.323], [-11.068, -10.616, 25.323], [-10.584, -3.134, 25.323], [-13.005, -6.875, 25.323], [-15.425, -10.616, 25.323], [-10.745, -5.628, 28.825], [-13.166, -9.368, 28.825], [-15.587, -13.109, 28.825], [-15.103, -5.628, 28.825], [-8.809, -9.368, 28.825], [-11.23, -13.109, 28.825]]}, "structure_relaxed_by_DFT": {"cell_angstrom": [[-8.714, 0.0, 0.0], [-2.905, -11.223, 0.0], [0.0, 0.0, 34.325]], "elements": ["O", "O", "O", "O", "O", "O", "O", "O", "O", "O", "O", "O", "Al", "Al", "Al", "Al", "Al", "Al", "Al", "Al", "Al", "Al", "Al", "Al", "O", "O", "O", "O", "O", "O", "O", "O", "O", "O", "O", "O", "Al", "Al", "Al", "Al", "Al", "Al", "Al", "Al", "Al", "Al", "Al", "Al", "O", "O", "O", "O", "O", "O", "O", "O", "O", "O", "O", "O", "O", "O", "O", "O", "O", "O", "O", "O", "O", "O", "O", "O", "Al", "Al", "Al", "Al", "Al", "Al", "Al", "Al", "Al", "Al", "Al", "Al", "O", "O", "O", "O", "O", "O", "O", "O", "O", "O", "O", "O", "Al", "Al", "Al", "Al", "Al", "Al", "Al", "Al", "Al", "Al", "Al", "Al", "O", "O", "O", "O", "O", "O", "O", "O", "O", "O", "O", "O", "Sr", "Sr", "Sr", "Sr", "Sr", "Sr", "Sr", "Sr", "Sr", "Sr", "Sr", "Sr", "Sr", "Sr", "Sr", "Sr", "Sr", "Sr", "Sr", "Sr", "Sr", "Sr", "Sr", "Sr"], "positions_angstrom": [[-8.714, -2.925, 5.5], [-5.81, -2.925, 5.5], [-8.714, -8.537, 5.5], [-2.905, -2.925, 5.5], [-5.81, -8.537, 5.5], [-2.905, -8.537, 5.5], [-8.714, -5.373, 5.529], [-5.81, -5.373, 5.529], [-8.714, -10.984, 5.529], [-2.905, -5.373, 5.529], [-5.81, -10.984, 5.529], [-2.905, -10.984, 5.529], [-7.262, -4.144, 5.748], [-4.357, -4.144, 5.748], [-7.262, -9.756, 5.748], [-1.452, -4.144, 5.748], [-4.357, -9.756, 5.748], [-10.167, -9.756, 5.748], [-8.715, -1.35, 6.349], [-5.81, -1.35, 6.349], [-8.715, -6.962, 6.349], [-2.905, -1.35, 6.349], [-5.81, -6.962, 6.349], [-2.905, -6.962, 6.349], [-7.262, -1.371, 7.364], [-4.357, -1.371, 7.364], [-7.262, -6.982, 7.364], [-1.453, -1.371, 7.364], [-4.357, -6.982, 7.364], [-10.167, -6.982, 7.364], [-7.262, -4.115, 7.562], [-4.357, -4.115, 7.562], [-7.262, -9.726, 7.562], [-1.453, -4.115, 7.562], [-4.357, -9.726, 7.562], [-10.167, -9.726, 7.562], [-8.715, -4.153, 8.522], [-5.81, -4.153, 8.522], [-8.715, -9.764, 8.522], [-2.905, -4.153, 8.522], [-5.81, -9.764, 8.522], [-2.905, -9.764, 8.522], [-7.262, -1.273, 9.262], [-4.357, -1.273, 9.262], [-7.262, -6.885, 9.262], [-1.452, -1.273, 9.262], [-4.357, -6.885, 9.262], [-10.167, -6.885, 9.262], [-8.714, -0.096, 9.298], [-5.81, -0.096, 9.298], [-8.714, -5.707, 9.298], [-2.905, -0.096, 9.298], [-5.81, -5.707, 9.298], [-2.905, -5.707, 9.298], [-8.714, -2.629, 9.436], [-5.81, -2.629, 9.436], [-8.714, -8.24, 9.436], [-2.905, -2.629, 9.436], [-5.81, -8.24, 9.436], [-2.905, -8.24, 9.436], [-7.259, -1.436, 11.208], [-4.358, -1.434, 11.21], [-7.265, -7.068, 11.19], [-1.454, -1.444, 11.198], [-4.355, -7.068, 11.186], [-10.165, -7.066, 11.191], [-7.262, -3.959, 11.304], [-4.356, -3.956, 11.3], [-7.27, -9.594, 11.338], [-1.451, -3.966, 11.297], [-4.358, -9.587, 11.316], [-10.159, -9.592, 11.336], [-8.715, -2.79, 11.372], [-5.81, -2.783, 11.37], [-8.715, -8.413, 11.381], [-2.902, -2.789, 11.37], [-5.813, -8.418, 11.373], [-2.902, -8.417, 11.373], [-7.268, -5.523, 12.082], [-4.351, -5.521, 12.069], [-7.276, -11.138, 12.169], [-1.447, -5.522, 12.09], [-4.361, -11.139, 12.121], [-10.149, -11.138, 12.163], [-8.713, -5.554, 13.067], [-5.806, -5.558, 13.032], [-8.714, -11.2, 13.181], [-2.905, -5.557, 13.051], [-5.803, -11.156, 13.123], [-2.912, -11.162, 13.107], [-8.72, -2.699, 13.248], [-5.809, -2.685, 13.253], [-8.715, -8.304, 13.263], [-2.896, -2.694, 13.245], [-5.81, -8.318, 13.252], [-2.905, -8.308, 13.253], [-7.266, -2.733, 14.238], [-4.35, -2.728, 14.235], [-7.26, -8.331, 14.259], [-1.452, -2.711, 14.261], [-4.358, -8.308, 14.241], [-10.17, -8.323, 14.261], [-8.702, -5.534, 14.908], [-5.805, -5.532, 14.846], [-8.721, -11.162, 15.093], [-2.914, -5.528, 14.879], [-5.803, -11.123, 14.967], [-2.906, -11.129, 14.939], [-7.246, -4.3, 15.073], [-4.36, -4.299, 15.059], [-7.258, -9.892, 15.131], [-1.457, -4.291, 15.101], [-4.347, -9.84, 15.19], [-10.182, -9.896, 15.104], [-7.327, -1.221, 15.202], [-4.293, -1.221, 15.212], [-7.246, -6.758, 15.1], [-1.449, -1.142, 15.123], [-4.363, -6.756, 15.102], [-10.171, -6.753, 15.126], [-10.392, -5.506, 18.448], [-12.876, -9.277, 17.865], [-15.408, -13.033, 17.798], [-14.818, -5.559, 18.573], [-8.475, -9.323, 18.12], [-10.807, -12.995, 17.825], [-8.321, -4.274, 21.711], [-10.805, -8.107, 21.574], [-13.209, -11.832, 21.369], [-12.655, -4.271, 21.7], [-15.153, -8.121, 21.64], [-8.85, -11.889, 21.463], [-6.241, -3.073, 25.063], [-8.662, -6.814, 25.063], [-11.083, -10.555, 25.063], [-10.598, -3.073, 25.063], [-13.019, -6.814, 25.063], [-15.44, -10.555, 25.063], [-10.76, -5.567, 28.565], [-13.18, -9.308, 28.565], [-15.601, -13.048, 28.565], [-15.117, -5.567, 28.565], [-8.823, -9.308, 28.565], [-11.244, -13.048, 28.565]]}, "notes_on_the_results": {"warnings": ["By PET-MAD's energies of known phases, these two would react, by 0.26 eV an atom. This is their contact before any new phase has grown."]}, "run_times": ["search of a film's placings with PET-MAD (144 atoms): 136 s on 16 vCPUs (AMD EPYC).", "r²SCAN+rVV10 relaxation of a slab, 5 runs (24 to 144 atoms): 25 to 543 s each on 16 vCPUs (AMD EPYC, Intel Xeon).", "r²SCAN+rVV10 levels of a slab (144 atoms): 85 s on 16 vCPUs (Intel Xeon)."]}